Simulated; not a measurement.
{"formula": "Ga2S3", "space_group": "Cm", "property": "Seebeck coefficient against doping and temperature", "of": {"carriers": "electrons"}, "method": {"name": "Boltzmann equation at a constant relaxation time, on HSE06's bands with spin–orbit coupling, as our own script fitted them to its levels and r²SCAN's", "program": "The DFT code and BoltzTraP2 26.3.1", "known_error": "In our only tests with gaps over 1 eV in r²SCAN, on three oxides and TiCoSb, whose gaps reach 2.2 eV, it fell short of all 14 measured coefficients, typically by a third. Our checks add no k-points between the lines that a note describes, so a value can occasionally be off by several times what they show, above all where many bands cross near an edge, as in a supercell."}, "notes": ["Each mass is that of one parabolic band with as many electrons and the same conductivity or Seebeck coefficient.", "While one sign of carrier conducts, the coefficient depends on how the relaxation time changes with energy, and not on its length. The second set of values has scattering in proportion to the density of states, which in doped crystals missed measurements by more, nearly always falling short, and sometimes had the wrong sign.", "Doping only moves the Fermi level in the static crystal's bands, which is crude at 10²¹ per cm³. Phonon drag and polarons are left out, and whether the crystal can be so doped or so heated isn't calculated.", "The remaining notes are on the crystal's structure and ground state.", "The gap in r²SCAN+rVV10 is typically 20 to 30% too narrow, by our tests."], "caution": "Some of these results are doubtful; see the notes after them.", "structure": {"cell": {"a": 15.758, "b": 3.666, "c": 8.907, "beta": 114.42}, "sites": [["Ga", "2a", 0, 0, 0], ["Ga", "2a", 0.0603, 0, 0.418], ["Ga", "2a", 0.296, 0, 0.6751], ["Ga", "2a", 0.6419, 0, 0.8133], ["S", "2a", 0.1999, 0, 0.4146], ["S", "2a", 0.2399, 0, 0.8783], ["S", "2a", 0.5289, 0, 0.5553], ["S", "2a", 0.5967, 0, 0.0264], ["S", "2a", 0.8942, 0, 0.7275], ["S", "2a", 0.9368, 0, 0.1767]], "relaxed_in": "r²SCAN+rVV10", "starting_structure": "a calculated one from the Alexandria database"}, "values": {"net_doping_per_cm3": [1e+18, 1e+19, 1e+20, 1e+21], "seebeck_coefficient_microvolt_per_K": {"300 K": [-368, -185, -99, -35], "600 K": [-512, -322, -175, -69], "900 K": [-606, -410, -235, -100]}, "seebeck_coefficient_with_scattering_by_density_of_states_microvolt_per_K": {"300 K": [-309, -124, -2, -12], "600 K": [-403, -210, -58, -27], "900 K": [-477, -282, -112, -36]}, "seebeck_coefficient_by_axis_microvolt_per_K": {"best conducting": {"300 K": [-377, -195, -119, -36], "600 K": [-541, -351, -200, -73], "900 K": [-635, -439, -258, -104]}, "second": {"300 K": [-362, -178, -71, -13], "600 K": [-473, -280, -120, -25], "900 K": [-540, -344, -164, -48]}, "third": {"300 K": [-352, -166, -41, -26], "600 K": [-448, -254, -88, -41], "900 K": [-514, -317, -138, -71]}}, "conductivity_over_relaxation_time_1e18_per_ohm_m_s": {"300 K": [0.079, 0.76, 6.1, 43], "600 K": [0.066, 0.64, 5.7, 42], "900 K": [0.056, 0.55, 5.1, 40]}, "conductivity_over_relaxation_time_by_axis_1e18_per_ohm_m_s": {"best conducting": {"300 K": [0.13, 1.3, 12, 120], "600 K": [0.12, 1.2, 12, 120], "900 K": [0.12, 1.2, 12, 110]}, "second": {"300 K": [0.063, 0.6, 4.0, 7.0], "600 K": [0.045, 0.43, 3.1, 7.8], "900 K": [0.03, 0.29, 2.3, 7.9]}, "third": {"300 K": [0.047, 0.43, 2.2, 2.8], "600 K": [0.029, 0.27, 1.6, 3.1], "900 K": [0.017, 0.16, 1.2, 3.3]}}, "fermi_level_above_the_conduction_band_bottom_eV": {"300 K": [-0.04, 0.03, 0.16, 0.39], "600 K": [-0.16, -0.03, 0.12, 0.38], "900 K": [-0.31, -0.13, 0.07, 0.36]}, "conductivity_mass_in_electron_masses": {"300 K": [0.36, 0.37, 0.46, 0.66], "600 K": [0.43, 0.44, 0.5, 0.67], "900 K": [0.51, 0.51, 0.55, 0.7]}, "seebeck_mass_in_electron_masses": {"300 K": [0.38, 0.39, 0.77, 1.2], "600 K": [0.58, 0.61, 0.83, 1.2], "900 K": [0.79, 0.81, 0.93, 1.2]}, "highest_power_factor_over_relaxation_time_1e10_W_per_m_K2_s": {"300 K": 7.2, "600 K": 22, "900 K": 41}, "doping_at_that_power_factor_per_cm3": {"300 K": 2e+20, "600 K": 4e+20, "900 K": 6e+20}, "seebeck_coefficient_at_that_power_factor_microvolt_per_K": {"300 K": -80, "600 K": -109, "900 K": -123}, "with_a_coefficient_of_at_least_100_microvolt_per_K": {"highest_power_factor_over_relaxation_time_1e10_W_per_m_K2_s": {"300 K": 5.7}, "doping_at_that_power_factor_per_cm3": {"300 K": 9e+19}, "seebeck_coefficient_at_that_power_factor_microvolt_per_K": {"300 K": -100}}, "gap_of_these_bands_eV": 2.64}, "ground_state": {"method": "r²SCAN+rVV10", "program": "dft", "energy_above_hull_meV_per_atom": 21, "magnetic_order": "none"}, "notes_on_the_results": {"notes": ["The bands are r²SCAN's, corrected by a fit to HSE06's own levels at 47 k-points. Near the edges the fit misses a point that is left out of it by about 5 meV, on average.", "The bands have a gap of 2.64 eV, against a gap of 1.99 eV in r²SCAN with spin–orbit coupling.", "Within 0.3 eV of their bottom, the conduction bands have minima at Γ (one valley) and at the zone-boundary point k = (1, 0, 0) (one valley, 0.15 eV higher). Here k is in the reciprocal axes of the conventional cell. Valleys with a barrier of under 15 meV between them count as one. Where two bands cross, the interpolation can make the crossing look like a valley.", "The sums count the calculated bands' states within 1.2 eV of the band edges, with BoltzTraP2's limit on the Fermi function's argument (fd._FD_XMAX) set to 60. For the second set, our script finds the mean squared velocity at each energy in bins of 0.005 meV, on up to eight randomly shifted k-meshes.", "BoltzTraP2 interpolated the bands from 601 k-points that symmetry leaves distinct, and misses further points near the edges by about 1 meV. The crystal's lattice planes lie up to 8.1 Å apart, so each k-point near a band edge was put on a line of 16 across the zone, at right angles to those planes. As a check, the sums were repeated with lines of half as many, and with a Fourier series that is smoother from one line to the next, each time with other random shifts. That changes the given tables of Seebeck coefficients and conductivities by 1% or less, with a coefficient's size taken as at least 86 μV/K and at most 500.", "The values without an axis are for grains of all orientations side by side. In so low a symmetry the axes are the conductivity's principal ones, which are found anew at each doping and temperature. It can conduct under 5% as well along the third as it does at best, so the coefficient there is of little use.", "The highest power factor is sought among the dopings of 10¹⁷ to 10²¹ per cm³ that give the coefficient the carriers' own sign, and leave the Fermi level within 0.5 eV of the gap. At 300 K its coefficient is under 100 μV/K in size, so the carriers' own conduction of heat would leave a poor thermoelectric.", "The remaining notes are on the crystal's structure and ground state.", "The crystal lies 21 meV per atom above another structure of this formula, a measured one (COD 8101056) in space group Cc."]}, "run_times": {"this_property": ["r²SCAN single point, 2 runs (10 atoms): 13 s (60 k-points) and 19 s (160 k-points) on 4 vCPUs (AMD EPYC).", "r²SCAN single point with band energies (10 atoms, 60 k-points, bands at 89 k-points): 9 s on 16 vCPUs (AMD EPYC).", "r²SCAN single point with band energies (10 atoms, 60 k-points, bands at 16 k-points): 16 s on 4 vCPUs (AMD EPYC).", "r²SCAN+SOC single point with band energies, 6 runs (10 atoms, 60 k-points): from 13 s (bands at 16 k-points) to 62 s (bands at 107 k-points) on 16 vCPUs, summing to 3.0 min.", "Gaussian-process model of a hybrid's correction to the bands, 3 runs: 2 to 3 s each on 4 vCPUs (AMD EPYC), summing to 8 s.", "HSE06+SOC single point with band energies, 2 runs (10 atoms, 20 k-points, light settings): 1.8 min (bands at 21 k-points) and 1.8 min (bands at 17 k-points) on 16 vCPUs (AMD EPYC).", "r²SCAN+SOC single point with band energies, 2 runs (10 atoms, 60 k-points): 52 s (bands at 142 k-points) and 55 s (bands at 141 k-points) on 16 vCPUs (Intel Xeon).", "BoltzTraP2, band interpolation and Boltzmann transport, 3 runs (10 atoms, 12 bands): from 25 s (473 irreducible k-points) to 32 s (601 irreducible k-points) on 4 vCPUs (AMD EPYC), summing to 83 s.", "BoltzTraP2, band interpolation and search for valleys (10 atoms, 12 bands, 324 irreducible k-points): 7 s on 4 vCPUs (AMD EPYC).", "Together these used 2.4 vCPU-hours."]}}